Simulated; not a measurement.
{"formula": "NiPt2Au", "space_group": "R-3m", "property": "Mössbauer parameters", "of": {"nucleus": "197Au"}, "method": {"name": "r²SCAN", "program": "dft", "known_error": "Those of linear gold(I) were 11 to 38% too small, and those of square-planar gold(III) up to 1.9 mm/s off, most of all where the measured one is near zero. These runs use the DFT code's usual PAW data, as the ground state did."}, "notes": ["The hyperfine field rests on the calculated magnetic order, leaves out its orbital and dipolar parts, which can be as large, and isn't given as a value. It has hardly been tested at this nucleus, and may be several times off.", "Spin–orbit coupling is left out, which can move the gradients at and beside Pt and Au. In our tests it moved some heavy elements' by next to nothing, and Bi's in Bi₂Se₃ by over half.", "The gradients are those of the magnetic state, whose order, uneven filling of the orbitals or slight distortion can give a site a gradient or an asymmetry that the structure's symmetry forbids.", "The remaining notes are on the crystal's structure and ground state.", "r²SCAN can give a metal moments that are too large, or that the real one lacks, and can choose the wrong order."], "values": {"sites": {"Au": {"isomer_shift_mm_per_s": null, "quadrupole_splitting_mm_per_s": 0.53, "Vzz_1e21_V_per_m2": 5.02, "asymmetry": 0, "Vzz_axis": "along c", "contact_hyperfine_field_T": null}}}, "structure": {"cell": {"a": 2.774, "c": 26.977}, "sites": [["Ni", "3a", 0, 0, 0], ["Pt", "6c", 0, 0, 0.2583], ["Au", "3b", 0, 0, 0.5]], "relaxed_in": "r²SCAN", "starting_structure": "a calculated one from the Alexandria database"}, "ground_state": {"method": "r²SCAN", "program": "dft", "energy_above_hull_meV_per_atom": 27, "magnetic_order": "ferromagnetic"}, "notes_on_the_results": {"notes": ["The parameters are for atoms at rest. Velocities are for the γ ray of 77.3 keV. The splitting has the sign of eQVzz, for the ground level's tabulated quadrupole moment Q of +547 mb (Stone, IAEA, INDC(NDS)-0833, 2021).", "At Au the isomer shift comes out as −0.19 mm/s.", "At Au the calculation gives a contact hyperfine field of −62.0 T, counted as positive along the crystal's net spin moment.", "By Löwdin's projections in the DFT code, Au's d orbitals hold 9.73 electrons, and dxy + dx²−y² − (dxz + dyz)/2 − dz² is −0.01, with z along the axis of Vzz. These counts move charge from anions to cations, so they compare only between sites with like neighbours, and to about 0.03 electron. A positive imbalance makes Vzz more positive, but uneven p orbitals, which aren't counted, often outweigh it.", "The isomer shift is against a source in Pt, from the density at the nucleus by a straight line that is fitted to the measured shifts of 12 sites. It misses those by nearly a fifth of their range, so the shift isn't given as a value."]}, "run_times": {"this_property": ["r²SCAN single point with electric field gradients (4 atoms, 16,000 k-points, spin-polarised): 2.7 min on 16 vCPUs (Intel Xeon).", "r²SCAN single point with electric field gradients on a coarser k-mesh as a check (4 atoms, 6,912 k-points, spin-polarised): 3.8 min on 4 vCPUs (Intel Xeon).", "r²SCAN single point (4 atoms, 3,456 k-points, spin-polarised): 61 s on 4 vCPUs (AMD EPYC).", "Together these used 62 vCPU-minutes."]}}